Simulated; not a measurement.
{"formula": "La4CuO7", "space_group": "C2/m", "property": "surface energy and band edges", "of": {"face": "(2 0 -1)", "termination": "O, with La at 0.65 Å beneath it as cut"}, "method": {"name": "r²SCAN on a slab, with HSE06 for the band edges that are marked so", "program": "dft", "known_error": "Magnets with a gap are untested, and on ten faces of other crystals ionisation energies were on average 0.8 eV too low in r²SCAN and 0.4 eV off in HSE06, and up to 1.7 and 1.1 too low."}, "notes": ["The slab was started in the crystal's magnetic order, and no other was tried at the face.", "The band edges are the crystal's own, and leave out the face's states in the gap.", "The moments are sizes, for each element's outermost atoms, however deep those lie. Each is within a sphere whose radius is about 0.4 of its atom's shortest bond, so a change in that bond at the face changes the value by that alone.", "The cut breaks 14.7 La–O (2.42 to 2.62 Å) bonds per nm², for the two new faces together.", "The slab's atoms weren't shaken in DFT, so any distortion that orders the orbitals at the face may have been missed. In our tests with a U on six faces whose ions have a choice of orbitals, shaking lowered two surface energies, by 12 and 23%.", "The slab is bare and stoichiometric. A learned potential (PET-OMat) chose its cut and starting positions, from which r²SCAN relaxed it, with its middle held. A reconstruction may have been missed.", "The remaining notes are on the crystal's structure and ground state.", "r²SCAN can choose the wrong magnetic order, or give one to a crystal that really has none."], "caution": "The crystal's structure or ground state is in some doubt; see the notes after the results.", "structure": {"cell": {"a": 13.37, "b": 4.047, "c": 9.219, "beta": 133.11}, "sites": [["La", "4i", 0.2551, 0, 0.8482], ["La", "4i", 0.4177, 0, 0.6185], ["Cu", "2a", 0, 0, 0], ["O", "2b", 0, 0.5, 0], ["O", "4i", 0.0823, 0, 0.894], ["O", "4i", 0.2046, 0, 0.5559], ["O", "4i", 0.3669, 0, 0.2987]], "relaxed_in": "r²SCAN", "starting_structure": "a calculated one, made by putting other elements into a structure from the Materials Project or the Crystallography Open Database and relaxing it with the learned potential PET-OMat", "slab": {"atoms": 72, "thickness_A": 20.0, "surface_cell": {"a": 7.04, "b": 8.09, "gamma": 73.3}}}, "values": {"surface_energy_J_per_m2": 0.74, "ionisation_energy_eV": 4.08, "electron_affinity_eV": 3.01, "ionisation_energy_hse06_eV": 5.17, "electron_affinity_hse06_eV": 1.93, "gap_at_face_eV": 0.93, "filled_surface_states_above_valence_top_eV": 0.14, "tensile_surface_stress_averaged_over_directions_N_per_m": 2.6, "outer_atoms_move_out_from_slab_middle_A": {"O": -0.13}, "moment_within_spheres_of_topmost_atoms_μB": {"Cu": 0.42}, "their_moment_within_spheres_in_the_crystal_μB": {"Cu": 0.45}}, "ground_state": {"method": "r²SCAN", "program": "dft", "energy_above_hull_meV_per_atom": 0, "magnetic_order": "antiferromagnetic"}, "notes_on_the_results": {"notes": ["The remaining notes are on the crystal's structure and ground state.", "Without a U, the gap in r²SCAN of a compound with moments on an open d shell can be several times too narrow."]}, "run_times": {"this_property": ["The learned potential PET-OMat, first guess at the structure, which DFT may not use (24 atoms): 11 s on 4 vCPUs (AMD EPYC).", "The learned potential PET-OMat, screening and relaxations of candidate slabs, 6 runs: from 13 s (at most 96 atoms) to 7.9 min (at most 96 atoms, 13 faces) on 16 vCPUs (AMD EPYC), summing to 16 min.", "r²SCAN relaxation in a fixed cell, 6 runs (spin-polarised, cell with vacuum): from 22 s (48 atoms, 6 k-points, 6 steps) to 6.3 min (120 atoms, 10 k-points, 5 steps) on 16 vCPUs (AMD EPYC), summing to 17 min.", "r²SCAN relaxation in a fixed cell (192 atoms, 10 k-points, spin-polarised, cell with vacuum, 9 steps): 11 min on 32 vCPUs (AMD EPYC).", "r²SCAN single point, 11 runs (spin-polarised): from 8 s (24 atoms, 36 k-points) to 6.5 min (192 atoms, 3 k-points, cell with vacuum) on 16 vCPUs (AMD EPYC), summing to 17 min.", "r²SCAN single point, 4 runs (spin-polarised, cell with vacuum): from 4.6 min (120 atoms, 21 k-points) to 39 min (192 atoms, 21 k-points) on 32 vCPUs, summing to 75 min.", "r²SCAN single point with band energies, 2 runs (spin-polarised): 7 s (24 atoms, 18 k-points, bands at 1 k-point) and 1.7 min (72 atoms, 9 k-points, bands at 20 k-points, cell with vacuum) on 16 vCPUs (AMD EPYC).", "r²SCAN single point with band energies, 2 runs (spin-polarised, cell with vacuum): 8.1 min (216 atoms, 8 k-points, bands at 10 k-points) and 38 min (192 atoms, 21 k-points, bands at 11 k-points) on 32 vCPUs.", "HSE06 single point with band energies (24 atoms, 18 k-points, bands at 3 k-points, spin-polarised): 53 s on 16 vCPUs (AMD EPYC).", "HSE06 single point (48 atoms, 4 k-points, spin-polarised, cell with vacuum): 43 min on 16 vCPUs (AMD EPYC).", "HSE06 single point, out of memory (144 atoms, 2 k-points, spin-polarised, cell with vacuum): 26 s on 16 vCPUs (AMD EPYC).", "Together these used 96 vCPU-hours.", "These runs were for 4 cuts of its faces together."]}}